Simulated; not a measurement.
{"formula": "Cd3O2S", "space_group": "Cc", "property": "phonon spectrum", "method": {"name": "harmonic phonons by finite displacements in r²SCAN", "program": "The DFT code for the forces and phonopy 4.13 for the dynamical matrices, with our own scripts for the force constants, their interpolation and the sums", "known_error": "In our tests of r²SCAN on insulators without moments, the highest optical frequency at Γ, without any longitudinal shift, was typically 1.3% from the measured one (91 crystals) and the entropy at 298 K 1.2% (62), with nine in ten within about 6 and 4%, but one soft polar mode was 30% too low. Those tests had phonopy's usual interpolation, and not this one, which hasn't been tested against measurement. It's least sure for the softest sound waves, which it can make too stiff or too soft, and so for the displacements, above all in layers, chains or molecules."}, "notes": ["The force constants are from frozen waves at 6 distinct wavevectors, on a superlattice that is at least 12 Å across.", "The LO–TO splitting is from Born charges and ε∞ found by perturbation theory with r²SCAN.", "The optical frequencies at Γ are without the shift of the longitudinal modes.", "The sums over the modes are given whether or not the crystal survives to each temperature, and leave out anharmonicity and thermal expansion.", "An instability between the calculated wavevectors could be missed, as could a weak one to a uniform strain.", "The Debye temperature is that of a Debye spectrum with the same mean frequency, and can lie far from the usual one, which rests on the sound waves.", "Wavevectors q are in the reciprocal axes of the conventional cell. After ≡ comes the shortest equivalent one.", "The remaining notes are on the crystal's structure and ground state.", "The gap of an oxide of Zn, Cd, In or tetravalent Sn in r²SCAN is often half the real one."], "structure": {"cell": {"a": 6.493, "b": 11.371, "c": 6.449, "beta": 108.76}, "sites": [["Cd", "4a", 0, 0.0804, 0], ["Cd", "4a", 0.0561, 0.2263, 0.5059], ["Cd", "4a", 0.0568, 0.3956, 0.0427], ["O", "4a", 0.4116, 0.2587, 0.6427], ["O", "4a", 0.4101, 0.4185, 0.1387], ["S", "4a", 0.4112, 0.0903, 0.1324]], "relaxed_in": "r²SCAN", "starting_structure": "a calculated one from the Alexandria database"}, "values": {"has_imaginary_modes": false, "highest_frequency_cm-1": 463, "optical_frequencies_at_gamma_cm-1": [40, 46, 56, 59, 72, 74, 91, 93, 95, 101, 131, 134, 165, 171, 172, 238, 248, 256, 264, 277, 284, 349, 372, 374, 379, 391, 399, 401, 416, 426, 432, 439, 449], "highest_longitudinal_frequency_at_gamma_cm-1": 457, "frequencies_at_zone_boundary_cm-1": {"q = (1, 0, 0) ≡ (0, 1, 0)": [30, 31, 38, 47, 51, 61, 64, 70, 77, 81, 95, 95, 114, 117, 136, 155, 166, 178, 243, 258, 259, 275, 282, 287, 355, 362, 381, 392, 399, 402, 406, 414, 432, 438, 446, 462], "q = (0, 0, 1/2)": [31, 31, 37, 37, 57, 57, 70, 70, 92, 92, 98, 98, 116, 116, 135, 135, 173, 173, 247, 247, 265, 265, 286, 286, 372, 372, 387, 387, 396, 396, 423, 423, 427, 427, 450, 450], "q = (1/2, 1/2, 0)": [34, 41, 46, 51, 62, 65, 70, 76, 80, 84, 89, 97, 116, 122, 130, 153, 162, 165, 242, 256, 270, 276, 287, 288, 360, 373, 377, 389, 398, 405, 409, 420, 428, 432, 449, 463], "q = (1/2, 1/2, 1/2)": [36, 39, 43, 52, 56, 59, 63, 67, 75, 77, 82, 88, 124, 126, 142, 150, 167, 171, 251, 252, 267, 270, 281, 286, 355, 373, 379, 390, 391, 395, 408, 427, 430, 434, 447, 458], "q = (1, 0, 1/2) ≡ (0, 1, 1/2)": [41, 41, 54, 54, 62, 62, 74, 74, 80, 80, 85, 85, 129, 129, 142, 142, 161, 161, 250, 250, 269, 269, 290, 290, 374, 374, 385, 385, 393, 393, 415, 415, 430, 430, 457, 457]}, "dispersion_cm-1": {"(ζ, 0, 0)": {"ζ = 0": [0, 0, 0, 40, 46, 56, 59, 72, 74, 91, 94, 96, 101, 131, 134, 165, 171, 172, 240, 248, 264, 273, 284, 293, 353, 374, 379, 383, 395, 399, 416, 419, 429, 439, 449, 457], "ζ = 1/2*": [30, 33, 47, 53, 56, 63, 71, 73, 76, 84, 96, 96, 117, 130, 135, 146, 162, 166, 243, 255, 271, 274, 286, 288, 360, 372, 378, 388, 401, 401, 418, 420, 426, 431, 450, 461], "ζ = 1": [30, 31, 38, 47, 51, 61, 64, 70, 77, 81, 95, 95, 114, 117, 136, 155, 166, 178, 243, 258, 259, 275, 282, 287, 355, 362, 381, 392, 399, 402, 406, 414, 432, 438, 446, 462]}, "(0, ζ, 0)": {"ζ = 0": [0, 0, 0, 40, 46, 56, 59, 72, 74, 91, 93, 95, 101, 131, 134, 165, 172, 172, 238, 256, 256, 277, 284, 288, 349, 372, 379, 391, 398, 401, 415, 426, 427, 433, 448, 456], "ζ = 1/2*": [18, 36, 42, 49, 53, 61, 64, 68, 71, 81, 87, 91, 95, 135, 139, 159, 167, 177, 241, 257, 258, 278, 283, 287, 351, 367, 381, 392, 394, 404, 412, 415, 431, 435, 448, 459], "ζ = 1": [30, 31, 38, 47, 51, 61, 64, 70, 77, 81, 95, 95, 114, 117, 136, 155, 166, 178, 243, 258, 259, 275, 282, 287, 355, 362, 381, 392, 399, 402, 406, 414, 432, 438, 446, 462]}, "(0, 0, ζ)": {"ζ = 0": [0, 0, 0, 40, 46, 56, 59, 72, 74, 91, 93, 95, 101, 131, 134, 165, 171, 172, 243, 248, 264, 275, 279, 284, 370, 374, 379, 390, 399, 401, 416, 421, 426, 434, 439, 449], "ζ = 1/4*": [17, 19, 39, 43, 53, 59, 68, 69, 74, 91, 94, 97, 98, 131, 133, 153, 172, 173, 245, 248, 265, 270, 283, 285, 371, 374, 384, 385, 397, 401, 418, 420, 426, 434, 441, 452], "ζ = 1/2": [31, 31, 37, 37, 57, 57, 70, 70, 92, 92, 98, 98, 116, 116, 135, 135, 173, 173, 247, 247, 265, 265, 286, 286, 372, 372, 387, 387, 396, 396, 423, 423, 427, 427, 450, 450]}}, "density_of_states": {"bin_width_cm-1": 25, "percent_of_modes": [1, 9, 13, 12, 2, 6, 7, 0, 0, 3, 8, 6, 0, 0, 5, 10, 7, 8, 3]}, "mean_frequency_cm-1": 226, "mean_frequency_by_element_cm-1": {"Cd": 111, "O": 387, "S": 248}, "debye_temperature_of_the_mean_frequency_K": 433, "widest_gap_cm-1": 60, "branch_groups": [{"branches": 18, "range_cm-1": [0, 178], "kinetic_energy_percent": {"Cd": 92}}, {"branches": 6, "range_cm-1": [238, 293], "kinetic_energy_percent": {"S": 84, "Cd": 13}}, {"branches": 12, "range_cm-1": [349, 463], "kinetic_energy_percent": {"O": 93}}], "zero_point_energy_meV_per_atom": 42.0, "vibrational_free_energy_meV_per_atom": {"50 K": 41, "100 K": 36, "200 K": 17, "298 K": -11, "600 K": -138, "1000 K": -366}, "vibrational_entropy_J_per_K_mol_atoms": {"50 K": 5.4, "100 K": 12.4, "200 K": 23.6, "298 K": 31.8, "600 K": 48.1, "1000 K": 60.5}, "isochoric_heat_capacity_J_per_K_mol_atoms": {"50 K": 7.6, "100 K": 12.9, "200 K": 19.3, "298 K": 21.9, "600 K": 24.1, "1000 K": 24.6}, "isochoric_specific_heat_at_298_K_J_per_g_K": 0.328, "mean_on_site_force_constant_N_per_m": {"Cd": 124, "O": 148, "S": 127}, "rms_displacement_along_one_axis_at_298_K_Å": {"Cd": 0.127, "O": 0.114, "S": 0.129}, "rms_displacement_along_one_axis_at_0_K_Å": {"Cd": 0.045, "O": 0.059, "S": 0.055}, "rms_displacement_by_axis_at_298_K_Å": {"Cd": {"a": 0.127, "b": 0.124, "c": 0.129}, "O": {"a": 0.114, "b": 0.111, "c": 0.115}, "S": {"a": 0.129, "b": 0.123, "c": 0.135}}}, "ground_state": {"method": "r²SCAN", "program": "dft", "energy_above_hull_meV_per_atom": 88, "magnetic_order": "none"}, "notes_on_the_results": {"notes": ["For the interpolation, each force constant, apart from the dipoles' part, which is summed by Ewald's method, is shared among its pair's periodic images, with weights that fall as the seventh power of their distance, and the shares are then adjusted to meet Born and Huang's conditions of rotational invariance and zero stress. That leaves the modes at the superlattice's own wavevectors as they were calculated.", "The zone's boundary is listed only where a wave doubles the cell. The softest mode there has 83% of its kinetic energy on Cd and 14% on S.", "The dispersion's lines are in the reciprocal axes of the conventional cell, and run from Γ up to the wave that doubles the primitive cell. A point with * is interpolated, which is least sure for the lowest branches, and can make a real mode imaginary, or an imaginary one real. At ζ = 0 the longitudinal modes have their shift for that direction."]}, "run_times": {"this_property": ["r²SCAN single point, 163 runs: from 13 s (12 atoms, 256 k-points) to 56 s (24 atoms, 128 k-points) on 16 vCPUs (AMD EPYC), summing to 1.7 h.", "r²SCAN DFPT permittivity and Born charges with their ground state (12 atoms, 192 k-points, further k-points of its own for the field's response): 2.9 min on 16 vCPUs (AMD EPYC).", "phonopy, phonon spectrum and thermal properties from given force constants (12 atoms): 4 s on 4 vCPUs (AMD EPYC).", "phonopy, phonon spectrum and thermal properties from given force constants (12 atoms): 34 s on 1 vCPU (Intel Xeon).", "phonopy, phonon density of states from given force constants (12 atoms): 13 s on 1 vCPU (Intel Xeon).", "phonopy, phonon dispersion from given force constants (12 atoms): 1 s on 1 vCPU (Intel Xeon).", "Together these used 28 vCPU-hours."]}}